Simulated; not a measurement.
{"series": "The ions of Cr(PF3)ₙ, in the gas", "what_changes": "the number of PF3 ligands, n", "about": "These values are gathered from the members' own records, and the series may have further members that aren't given here. A pair of members is compared in the methods that have both. The methods disagree on it if two put it in opposite orders, each by more than any stated margin, and it's otherwise too close to tell if one is within that margin. Signs are counted likewise. A percentage is null where the mean size is within the margin. Agreement between methods doesn't show that they're right.", "quantities": [{"quantity": "the vertical ionisation energy, in eV", "methods_and_checks": ["Single points in PySCF, in a triple-zeta basis with diffuse functions (quadruple zeta for CCSD(T)), on ωB97X-D3(BJ) structures, with a shared spin–orbit shift and, unless the value is vertical, zero-point energy. A member may never have been made. The check that follows covers only the members that are marked as within it. On 24 measured vertical ionisation energies of transition metals' compounds (d⁰ and d¹⁰ halides and oxides, metallocenes and two carbonyls), ωB97M-V is off by a mean of 0.22 eV (2.3%), which passes the limit of 5% that was set beforehand, as do its trends."], "members": [{"member": "Cr(PF3)", "ωB97M-V": 6.07, "PBE0-D3(BJ)": 6.31, "r²SCAN-D4": 6.55, "B2GP-PLYP-D3(BJ)": 6.07, "CCSD(T)": 6.11}, {"member": "Cr(PF3)2", "note": "In the reference determinant of B2GP-PLYP-D3(BJ), Cr(PF3)2 is a mixture of spins (⟨S²⟩ is 6.56, against 6.00 for a pure quintet), which makes B2GP-PLYP-D3(BJ) less sure.", "ωB97M-V": 6.7, "PBE0-D3(BJ)": 6.82, "r²SCAN-D4": 6.93, "B2GP-PLYP-D3(BJ)": 6.67}, {"member": "Cr(PF3)3", "note": "The methods disagree on the spin of Cr(PF3)3: the singlet is lower in B2GP-PLYP-D3(BJ), by up to 0.83 eV. The relaxed Cr(PF3)3 is taken as the quintet in every method.", "ωB97M-V": 7.02, "PBE0-D3(BJ)": 7.19, "r²SCAN-D4": 7.33, "B2GP-PLYP-D3(BJ)": 7.12}], "agreement": {"margin": 0.05, "all methods": {"on_each_member's_sign": {"agree": 3, "disagree": 0}, "on_each_pair's_order": {"agree": 3, "disagree": 0}}, "PBE0-D3(BJ) against ωB97M-V": {"on_each_member's_sign": {"agree": 3, "disagree": 0}, "on_each_pair's_order": {"agree": 3, "disagree": 0}, "mean_difference": 0.177, "mean_absolute_difference_as_percent_of_the_mean_size": 2.7, "mean_absolute_difference_in_changes_between_members_as_percent_of_their_mean_size": 12.6}, "r²SCAN-D4 against ωB97M-V": {"on_each_member's_sign": {"agree": 3, "disagree": 0}, "on_each_pair's_order": {"agree": 3, "disagree": 0}, "mean_difference": 0.34, "mean_absolute_difference_as_percent_of_the_mean_size": 5.2, "mean_absolute_difference_in_changes_between_members_as_percent_of_their_mean_size": 26.3}, "B2GP-PLYP-D3(BJ) against ωB97M-V": {"on_each_member's_sign": {"agree": 3, "disagree": 0}, "on_each_pair's_order": {"agree": 3, "disagree": 0}, "mean_difference": 0.0233, "mean_absolute_difference_as_percent_of_the_mean_size": 0.7, "mean_absolute_difference_in_changes_between_members_as_percent_of_their_mean_size": 13.7}}}, {"quantity": "the adiabatic ionisation energy, in eV", "methods_and_checks": ["Single points in PySCF, in a triple-zeta basis with diffuse functions (quadruple zeta for CCSD(T)), on ωB97X-D3(BJ) structures, with a shared spin–orbit shift and, unless the value is vertical, zero-point energy. A member may never have been made. Each ion has the lowest form that any start reached. Other isomers weren't searched for, and may lie lower. The check that follows covers only the members that are marked as within it. On 23 measured adiabatic ionisation energies of transition metals' compounds (small oxides, carbonyls, Cp compounds and three monofluorides), ωB97M-V is off by a mean of 0.22 eV (2.9%), which passes the limit of 5% that was set beforehand, as do its trends."], "members": [{"member": "Cr(PF3)", "ωB97M-V": 5.93, "PBE0-D3(BJ)": 6.15, "r²SCAN-D4": 6.36, "B2GP-PLYP-D3(BJ)": 5.94, "CCSD(T)": 5.95}, {"member": "Cr(PF3)2", "note": "In the reference determinant of B2GP-PLYP-D3(BJ), Cr(PF3)2 is a mixture of spins (⟨S²⟩ is 6.56, against 6.00 for a pure quintet), which makes B2GP-PLYP-D3(BJ) less sure.", "ωB97M-V": 5.46, "PBE0-D3(BJ)": 5.52, "r²SCAN-D4": 5.77, "B2GP-PLYP-D3(BJ)": 5.26}, {"member": "Cr(PF3)3", "note": "The methods disagree on the spin of Cr(PF3)3: the singlet is lower in B2GP-PLYP-D3(BJ), by up to 0.83 eV. The relaxed Cr(PF3)3 is taken as the quintet in every method.", "ωB97M-V": 5.81, "PBE0-D3(BJ)": 6.02, "r²SCAN-D4": 6.33, "B2GP-PLYP-D3(BJ)": 5.87}], "agreement": {"margin": 0.05, "all methods": {"on_each_member's_sign": {"agree": 3, "disagree": 0}, "on_each_pair's_order": {"agree": 2, "disagree": 0, "too_close_to_tell": 1}}, "PBE0-D3(BJ) against ωB97M-V": {"on_each_member's_sign": {"agree": 3, "disagree": 0}, "on_each_pair's_order": {"agree": 3, "disagree": 0}, "mean_difference": 0.163, "mean_absolute_difference_as_percent_of_the_mean_size": 2.8, "mean_absolute_difference_in_changes_between_members_as_percent_of_their_mean_size": 34.0}, "r²SCAN-D4 against ωB97M-V": {"on_each_member's_sign": {"agree": 3, "disagree": 0}, "on_each_pair's_order": {"agree": 2, "disagree": 0, "too_close_to_tell": 1}, "mean_difference": 0.42, "mean_absolute_difference_as_percent_of_the_mean_size": 7.3, "mean_absolute_difference_in_changes_between_members_as_percent_of_their_mean_size": 44.7}, "B2GP-PLYP-D3(BJ) against ωB97M-V": {"on_each_member's_sign": {"agree": 3, "disagree": 0}, "on_each_pair's_order": {"agree": 3, "disagree": 0}, "mean_difference": -0.0433, "mean_absolute_difference_as_percent_of_the_mean_size": 1.6, "mean_absolute_difference_in_changes_between_members_as_percent_of_their_mean_size": 55.3}}}, {"quantity": "the adiabatic electron affinity, in eV", "methods_and_checks": ["Single points in PySCF, in a triple-zeta basis with diffuse functions (quadruple zeta for CCSD(T)), on ωB97X-D3(BJ) structures, with a shared spin–orbit shift and, unless the value is vertical, zero-point energy. A member may never have been made. Each ion has the lowest form that any start reached. Other isomers weren't searched for, and may lie lower. The check that follows covers only the members that are marked as within it. On 36 measured adiabatic electron affinities of transition metals' compounds (mostly oxides and carbonyls, with only two halides), ωB97M-V is off by a mean of 0.20 eV (9.8%), which passes the limit of 12% that was set beforehand, as do its trends."], "members": [{"member": "Cr(PF3)", "ωB97M-V": 0.82, "PBE0-D3(BJ)": 0.64, "r²SCAN-D4": 0.64, "B2GP-PLYP-D3(BJ)": 0.64, "CCSD(T)": 0.8}, {"member": "Cr(PF3)2", "note": "In the reference determinant of B2GP-PLYP-D3(BJ), Cr(PF3)2 is a mixture of spins (⟨S²⟩ is 6.56, against 6.00 for a pure quintet), which makes B2GP-PLYP-D3(BJ) less sure.", "ωB97M-V": 1.33, "PBE0-D3(BJ)": 1.5, "r²SCAN-D4": 1.64, "B2GP-PLYP-D3(BJ)": 1.42}, {"member": "Cr(PF3)3", "note": "The methods disagree on the spin of Cr(PF3)3: the singlet is lower in B2GP-PLYP-D3(BJ), by up to 0.83 eV. The relaxed Cr(PF3)3 is taken as the quintet in every method. The methods disagree on the spin of Cr(PF3)3⁻: the doublet is lower in r²SCAN-D4 and B2GP-PLYP-D3(BJ), by up to 0.10 eV. The relaxed Cr(PF3)3⁻ is taken as the sextet in every method.", "ωB97M-V": 1.73, "PBE0-D3(BJ)": 1.86, "r²SCAN-D4": 2.02, "B2GP-PLYP-D3(BJ)": 1.9}], "agreement": {"margin": 0.05, "all methods": {"on_each_member's_sign": {"agree": 3, "disagree": 0}, "on_each_pair's_order": {"agree": 3, "disagree": 0}}, "PBE0-D3(BJ) against ωB97M-V": {"on_each_member's_sign": {"agree": 3, "disagree": 0}, "on_each_pair's_order": {"agree": 3, "disagree": 0}, "mean_difference": 0.04, "mean_absolute_difference_as_percent_of_the_mean_size": 12.4, "mean_absolute_difference_in_changes_between_members_as_percent_of_their_mean_size": 38.5}, "r²SCAN-D4 against ωB97M-V": {"on_each_member's_sign": {"agree": 3, "disagree": 0}, "on_each_pair's_order": {"agree": 3, "disagree": 0}, "mean_difference": 0.14, "mean_absolute_difference_as_percent_of_the_mean_size": 20.1, "mean_absolute_difference_in_changes_between_members_as_percent_of_their_mean_size": 53.8}, "B2GP-PLYP-D3(BJ) against ωB97M-V": {"on_each_member's_sign": {"agree": 3, "disagree": 0}, "on_each_pair's_order": {"agree": 3, "disagree": 0}, "mean_difference": 0.0267, "mean_absolute_difference_as_percent_of_the_mean_size": 11.3, "mean_absolute_difference_in_changes_between_members_as_percent_of_their_mean_size": 38.5}}}, {"quantity": "the peak of the total cross section for ionisation by electrons, in Å²", "methods_and_checks": ["The binary-encounter-Bethe (BEB) model, on PySCF's Hartree–Fock orbitals with its threshold moved to DFT's ionisation energy, or on G₀W₀'s levels from ωB97X-D3(BJ). Both have core potentials beyond Ne. On 1 measured peak cross section of a transition metal's compound, BEB on Hartree–Fock's levels is off by 0.30 Å² (2.0%), but that is too few to judge."], "members": [{"member": "Cr(PF3)", "BEB on Hartree–Fock's levels": 9.23, "BEB on G₀W₀'s levels": 11.3}, {"member": "Cr(PF3)2", "note": "In the reference determinant of B2GP-PLYP-D3(BJ), Cr(PF3)2 is a mixture of spins (⟨S²⟩ is 6.56, against 6.00 for a pure quintet), which makes B2GP-PLYP-D3(BJ) less sure.", "BEB on Hartree–Fock's levels": 13.9, "BEB on G₀W₀'s levels": 17.4}, {"member": "Cr(PF3)3", "note": "The methods disagree on the spin of Cr(PF3)3: the singlet is lower in B2GP-PLYP-D3(BJ), by up to 0.83 eV. The relaxed Cr(PF3)3 is taken as the quintet in every method.", "BEB on Hartree–Fock's levels": 18.1, "BEB on G₀W₀'s levels": 22.6}], "agreement": {"BEB on G₀W₀'s levels against BEB on Hartree–Fock's levels": {"on_each_member's_sign": {"agree": 3, "disagree": 0}, "on_each_pair's_order": {"agree": 3, "disagree": 0}, "mean_difference": 3.36, "mean_absolute_difference_as_percent_of_the_mean_size": 24.4, "mean_absolute_difference_in_changes_between_members_as_percent_of_their_mean_size": 27.4}}}, {"quantity": "the mean static electronic polarisability, in Å³", "methods_and_checks": ["ωB97M-V without its VV10 term, in PySCF, with all electrons in x2c-TZVPPall and diffuse functions. The polarisability is the electronic part alone, from the dipole in small static fields. The check that follows covers only the members that are marked as within it. On 16 measured polarisabilities (of hydrides, halides, three metallocenes and OsO4), ωB97M-V is off by a mean of 0.31 Å³ (3.6%), which passes the limit of 6% that was set beforehand, as do its trends."], "members": [{"member": "Cr(PF3)", "ωB97M-V": 16.6}, {"member": "Cr(PF3)2", "note": "In the reference determinant of B2GP-PLYP-D3(BJ), Cr(PF3)2 is a mixture of spins (⟨S²⟩ is 6.56, against 6.00 for a pure quintet), which makes B2GP-PLYP-D3(BJ) less sure.", "ωB97M-V": 15.2}, {"member": "Cr(PF3)3", "note": "The methods disagree on the spin of Cr(PF3)3: the singlet is lower in B2GP-PLYP-D3(BJ), by up to 0.83 eV. The relaxed Cr(PF3)3 is taken as the quintet in every method.", "ωB97M-V": 18.4}]}]}